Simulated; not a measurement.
{"formula": "YPd2Ag", "space_group": "P4/mmm", "property": "plasma frequency and Fermi velocity", "method": {"name": "r²SCAN", "program": "The DFT code and BoltzTraP2 26.3.1", "known_error": "In our tests on 28 metals, its plasma frequencies missed the measured ones by 13% in the median and were mostly too high, most of all in the magnets Fe and FeSn, at 1.7 and 2.6 times the measured."}, "notes": ["BoltzTraP2 interpolated the bands from 270 irreducible k-points. The sums over the Fermi surface are at 300 K, without spin–orbit coupling. The plasma frequency is Drude's, unscreened. All electrons are taken to have one mean free path λ, which isn't calculated. Correlations that make electrons heavier are left out."], "values": {"plasma_frequency_eV": 2.89, "rms_fermi_velocity_1e5_m_per_s": 3.14, "resistivity_times_mean_free_path_1e-16_ohm_m2": 29.2, "lowest_plasma_frequency_eV": 2.54, "highest_plasma_frequency_eV": 3.05, "resistivity_times_mean_free_path_along_best_axis_1e-16_ohm_m2": 27.2, "resistivity_times_mean_free_path_along_worst_axis_1e-16_ohm_m2": 34.4}, "structure": {"cell": {"a": 4.28, "c": 3.911}, "sites": [["Y", "1a", 0, 0, 0], ["Pd", "2e", 0, 0.5, 0.5], ["Ag", "1c", 0.5, 0.5, 0]], "relaxed_in": "r²SCAN", "starting_structure": "a calculated one from the Alexandria database"}, "ground_state": {"method": "r²SCAN", "program": "dft", "energy_above_hull_meV_per_atom": 34, "magnetic_order": "none"}, "notes_on_the_results": {"notes": ["The plasma frequency is 3.05 eV in the ab plane and 2.54 along c, with a root mean square of 2.89. On their own k-mesh, these sums have 0.58 states per eV and atom at the Fermi level.", "The resistivity times λ is 27.2 × 10⁻¹⁶ Ω m² in the ab plane and 34.4 along c, with a harmonic mean of 29.2."]}, "run_times": {"this_property": ["r²SCAN single point with band energies, 3 runs (4 atoms, 588 k-points): from 8 s (bands at 105 k-points) to 12 s (bands at 320 k-points) on 4 vCPUs (AMD EPYC), summing to 30 s.", "BoltzTraP2, band interpolation and Boltzmann transport, 2 runs (4 atoms, 3 bands): 7 s (105 irreducible k-points) and 8 s (270 irreducible k-points) on 4 vCPUs (AMD EPYC).", "Together these used 3.0 vCPU-minutes."]}}